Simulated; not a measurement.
{"formula": "Li2Cu2PaTe4", "space_group": "C2/m", "property": "refractive index and optical absorption", "method": {"name": "r²SCAN+rVV10 by independent particles, moved to HSE06's gap, without excitons, local fields, phonons or spin–orbit coupling", "program": "dft", "known_error": "We have no test on magnets, and in our tests on 54 other crystals with direct gaps over 1.2 eV, it missed the refractive index measured below the gap by 3% on average."}, "notes": ["In a magnet one shift for all transitions is crude, and those within an ion's own shell, which colour many such crystals, are missing. Local fields would lower the index and the absorption most for light polarised perpendicular to its layers. In our tests on four layered semiconductors, that index less the one within the layers was 0.2 to 0.6 too high, so a large birefringence may be half the real one, and a small one many times too small or of the wrong sign. With Pa, spin–orbit coupling could lower the edge by anything from almost nothing to about 1.2 eV, and no value from this spectrum is corrected for that. If p, d or f levels of Pa and Te form a band edge, spin–orbit coupling mixes them, which can brighten a weak or forbidden transition, though not one that parity forbids, and can shrink the spread between polarisations. r²SCAN+rVV10 misplaces the f levels of Pa, so the transitions from or to them are unreliable.", "Spin–orbit coupling, which is left out, splits a partly filled f shell, and may change the gap and this spectrum markedly.", "The onsets share the error of HSE06's gap. We have no test on such magnets, and in our tests on four magnetic dioxides of actinides HSE06 missed the measured gap by 0.3 eV on average.", "The remaining notes are on the crystal's structure and ground state.", "Few compounds of Pa have been made, so a missing competing phase is likelier than usual.", "A partly filled 5f shell has several states in r²SCAN, and a calculation can end in one that is up to 0.1 eV per atom above the lowest, with another gap and another ranking of the magnetic orders.", "r²SCAN+rVV10 can choose the wrong magnetic order, or give one to a crystal that really has none."], "caution": "The crystal's structure or ground state is in some doubt; see the notes after the results.", "structure": {"cell": {"a": 15.442, "b": 4.07, "c": 8.438, "beta": 120.64}, "sites": [["Li", "4i", 0.1206, 0, 0.6889], ["Cu", "4i", 0.3154, 0, 0.012], ["Pa", "2a", 0, 0, 0], ["Te", "4i", 0.2289, 0, 0.2187], ["Te", "4i", 0.4943, 0, 0.7239]], "relaxed_in": "r²SCAN+rVV10", "starting_structure": "a calculated one from the Alexandria database"}, "values": {"refractive_index_at_long_wavelengths": 3.64, "electronic_permittivity": 13.5, "refractive_index_at_589_nm": 3.59, "refractive_index_at_589_nm_by_polarisation": {"along b": 3.33, "nearly perpendicular to the ab plane": 3.34, "at 3° from a": 4.09}, "birefringence_at_long_wavelengths": 1.024, "birefringence_at_589_nm": 0.76, "abbe_number": null, "onset_of_direct_absorption_at_1_per_μm_eV": 0.47, "onset_above_band_gap_eV": 0.1, "onset_of_direct_absorption_at_10_per_μm_eV": 1.8, "direct_absorption_at_589_nm_per_μm": 17, "efficiency_of_an_ideal_solar_cell_0.5_μm_thick_by_direct_absorption_percent": 8.2}, "ground_state": {"method": "r²SCAN+rVV10", "program": "dft", "energy_above_hull_meV_per_atom": 50, "magnetic_order": "antiferromagnetic"}, "notes_on_the_results": {"notes": ["Every transition is moved down by 0.08 eV, which makes the least direct gap 0.37 eV, as in HSE06. That is also its band gap. The spectrum's run in the DFT code moved the transitions up by 0.12 eV, and our own script moved them from there to HSE06's direct gap, keeping their dipoles and finding the change in ε₁ by the Kramers–Kronig relation.", "The transition across r²SCAN+rVV10's least direct gap is weak: its Kane energy 2|p|²/m is 0.05 eV, as a mean over polarisations. The first transition at that point whose mean Kane energy is 1 eV or more lies 2.14 eV higher.", "Some polarisation reaches 1 per μm at 0.45 eV, and at 0.88 eV all of them do, a spread of 0.43 eV. The first polarisation lies along b and the last perpendicular to the bc plane, 90° apart.", "Up to 7 eV, the mean ε₂, smoothed by 0.1 eV, has peaks of 6.7 at 0.7 eV, 9.2 at 2.5 eV and 10 at 5.2 eV.", "Light of 589 nm lies above the direct gap, so the index there is the real part of a complex one, which we haven't tested and which can change fast with the wavelength. The mean index doesn't rise from 656 nm to 486, where it is 3.61 and 3.35, so it has no Abbe number.", "The mean indices, the absorption, its onsets and the efficiency are from n and k averaged over the three principal polarisations, whose permittivities are the eigenvalues of the complex tensor. The electronic permittivity is the mean of those eigenvalues in the static limit, and so needn't be the mean index squared. At 589 nm the three polarisations have indices of 3.33, 3.34 and 4.09, and coefficients 4πk/λ of 13, 11 and 26 per μm. The onsets that are given for single polarisations are for linear ones, which needn't be these. Where the polarisations differ much, a real film or powder can be far from their mean, depending on its grains' size and orientation.", "Sunlight (AM1.5G) offers 67.3 mA/cm² above the band gap of 0.37 eV, of which a film 500 nm thick on a mirror, with no reflection at its front, absorbs 66.6. With only the radiative loss of a perfect absorber with that gap, a film's efficiency would be 8.2%.", "The HSE06 gap to which the spectrum is moved is itself unsure. Another state of the electrons lies only 0.5 meV per atom above the one that is taken, and has a gap of about 0.5 eV, so the shift hangs on a very small difference in energy.", "The remaining notes are on the crystal's structure and ground state.", "The ground state's moments on protactinium are the spins alone, without the orbital moments that spin–orbit coupling brings. The real moments on protactinium, and their order, may be quite different, or they may vanish.", "In r²SCAN+rVV10, a gap as narrow as this crystal's is often half the real one, or less."]}, "run_times": {"this_property": ["HSE06 single point with band energies (18 atoms, 25 k-points, bands at 8 k-points, spin-polarised): 17 min on 16 vCPUs (Intel Xeon).", "HSE06 single point with band energies (18 atoms, 25 k-points, bands at 8 k-points, spin-polarised): 13 min on 32 vCPUs (AMD EPYC).", "PBEsol+U single point, 2 runs (18 atoms, 12 k-points, spin-polarised): 29 s to 5.3 min each on 4 vCPUs (Intel Xeon).", "PBEsol+U search for the lowest filling of the orbitals (18 atoms, 12 k-points, spin-polarised, light settings): 12 min on 4 vCPUs (Intel Xeon).", "r²SCAN+rVV10 single point with independent-particle optics, 2 runs (18 atoms, 216 k-points, spin-polarised): 2.3 min (1 k-point for the optics, 47 empty bands) and 77 min (107 empty bands, k·p interpolation between the k-points) on 16 vCPUs (Intel Xeon).", "Together these used 34 vCPU-hours.", "Of these, the runs added for a hybrid functional (methods run: HSE06, PBEsol+U) used 13 vCPU-hours.", "Of these, the runs added for an absorption spectrum (methods run: r²SCAN+rVV10) used 21 vCPU-hours.", "A calculation may also rest on runs that weren't added for it."]}}